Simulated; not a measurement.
{"formula": "SrAu2Br8", "space_group": "I422", "property": "band gap", "method": {"name": "HSE06, without phonons or spin–orbit coupling, but for the values that name the coupling", "program": "dft", "known_error": "In our one test on a compound with trivalent Cu, Ag or Au, the mixed-valent AgO, HSE06's gap was a few tenths of an eV narrower than the measured one, though it often overstates other metals' gaps between d levels."}, "notes": ["HSE06's band edges were sought on its k-mesh, at points where the ground state's bands lie at or near their edges, and where its own levels pointed to a narrower gap. So a place that symmetry doesn't fix is usually taken from those bands, and is only rough.", "The change that spin–orbit coupling makes to the gap is from HSE06 made self-consistent with it.", "Coordinates of k are in the reciprocal axes of the conventional cell."], "values": {"band_gap_eV": 1.57, "gap_type": "indirect", "valence_top_at": "near k = (0.17, 0.17, 1)", "conduction_bottom_at": "zone-boundary point k = (0.5, 0.5, 0)", "least_direct_gap_eV": 1.67, "least_direct_gap_at": "near k = (0.44, 0.44, 0)", "band_gap_with_spin_orbit_eV": 1.48, "least_direct_gap_with_spin_orbit_eV": 1.66}, "structure": {"cell": {"a": 7.276, "c": 12.896}, "sites": [["Sr", "2a", 0, 0, 0], ["Au", "4d", 0, 0.5, 0.25], ["Br", "16k", 0.1645, 0.3195, 0.6184]], "relaxed_in": "r²SCAN+rVV10", "starting_structure": "a calculated one from the Alexandria database"}, "ground_state": {"method": "r²SCAN+rVV10", "program": "dft", "energy_above_hull_meV_per_atom": 17, "band_gap_eV": 0.87, "band_gap_with_spin_orbit_eV": 0.78, "magnetic_order": "none"}, "notes_on_the_results": {"notes": ["In hindsight, the test on AgO probably shows no error of HSE06's."]}, "run_times": {"this_property": ["HSE06 single point with band energies, 2 runs (11 atoms): 21 s (16 k-points, bands at 2 k-points) and 53 s (75 k-points, bands at 8 k-points) on 16 vCPUs (Intel Xeon).", "HSE06+SOC single point with band energies (11 atoms, 16 k-points, bands at 2 k-points): 2.9 min on 16 vCPUs (Intel Xeon).", "Together these used 66 vCPU-minutes."]}}